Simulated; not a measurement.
{"formula": "ThTi2O6", "space_group": "C2/c", "property": "Seebeck coefficient against doping and temperature", "of": {"carriers": "holes"}, "method": {"name": "Boltzmann equation at a constant relaxation time, on HSE06's bands with spin–orbit coupling, as our own script fitted them to its levels and r²SCAN's", "program": "The DFT code and BoltzTraP2 26.3.1", "known_error": "In our only tests with gaps over 1 eV in r²SCAN, on three oxides and TiCoSb, whose gaps reach 2.2 eV, it fell short of all 14 measured coefficients, typically by a third."}, "notes": ["BoltzTraP2 interpolated the bands from 240 k-points that symmetry leaves distinct, and misses further points near the edges by about 2 meV.", "Each mass is that of one parabolic band with as many holes and the same conductivity or Seebeck coefficient.", "The values without an axis are for grains of all orientations side by side. In so low a symmetry the axes are the conductivity's principal ones, which are found anew at each doping and temperature.", "While one sign of carrier conducts, the coefficient depends on how the relaxation time changes with energy, and not on its length. The second set of values has scattering in proportion to the density of states, which in doped crystals missed measurements by more, nearly always falling short, and sometimes had the wrong sign.", "Doping only moves the Fermi level in the static crystal's bands, which is crude at 10²¹ per cm³. Phonon drag and polarons are left out, and whether the crystal can be so doped or so heated isn't calculated.", "The remaining notes are on the crystal's structure and ground state.", "In a wide-gap oxide of Ti, V, Nb, Ta, Mo or W, the gap in r²SCAN is typically 0 to 15% below the measured edge of absorption, by our tests."], "caution": "Some of these results are doubtful; see the notes after them.", "values": {"net_doping_per_cm3": [1e+18, 1e+19, 1e+20, 1e+21], "seebeck_coefficient_microvolt_per_K": {"300 K": [732, 534, 338, 154], "600 K": [804, 606, 408, 212], "900 K": [838, 640, 442, 244]}, "seebeck_coefficient_with_scattering_by_density_of_states_microvolt_per_K": {"300 K": [647, 450, 261, 116], "600 K": [760, 562, 365, 177], "900 K": [804, 606, 408, 212]}, "seebeck_coefficient_by_axis_microvolt_per_K": {"best conducting": {"300 K": [726, 528, 332, 146], "600 K": [793, 595, 397, 200], "900 K": [828, 630, 432, 234]}, "second": {"300 K": [744, 546, 350, 165], "600 K": [808, 610, 412, 214], "900 K": [839, 641, 442, 244]}, "third": {"300 K": [736, 538, 341, 164], "600 K": [829, 631, 433, 240], "900 K": [863, 665, 466, 269]}}, "conductivity_over_relaxation_time_1e18_per_ohm_m_s": {"300 K": [0.0082, 0.081, 0.8, 7.0], "600 K": [0.0061, 0.061, 0.6, 5.7], "900 K": [0.0048, 0.048, 0.48, 4.5]}, "conductivity_over_relaxation_time_by_axis_1e18_per_ohm_m_s": {"best conducting": {"300 K": [0.015, 0.15, 1.4, 12], "600 K": [0.01, 0.1, 1.0, 9.2], "900 K": [0.0076, 0.076, 0.75, 7.0]}, "second": {"300 K": [0.0058, 0.057, 0.57, 5.3], "600 K": [0.0046, 0.046, 0.46, 4.4], "900 K": [0.0037, 0.037, 0.37, 3.5]}, "third": {"300 K": [0.0041, 0.041, 0.41, 3.5], "600 K": [0.0035, 0.035, 0.35, 3.4], "900 K": [0.0031, 0.031, 0.31, 3.0]}}, "fermi_level_below_the_valence_band_top_eV": {"300 K": [-0.15, -0.09, -0.03, 0.04], "600 K": [-0.37, -0.25, -0.13, 0.0], "900 K": [-0.61, -0.43, -0.25, -0.06]}, "conductivity_mass_in_electron_masses": {"300 K": [3.5, 3.5, 3.5, 4.0], "600 K": [4.6, 4.6, 4.7, 5.0], "900 K": [5.9, 5.9, 5.9, 6.2]}, "seebeck_mass_in_electron_masses": {"300 K": [6.4, 6.4, 6.4, 6.3], "600 K": [5.5, 5.5, 5.5, 5.3], "900 K": [4.8, 4.8, 4.8, 4.6]}, "highest_power_factor_over_relaxation_time_1e10_W_per_m_K2_s": {"300 K": 17, "600 K": 25, "900 K": 27}, "doping_at_that_power_factor_per_cm3": {"300 K": 8e+20, "600 K": 1e+21, "900 K": 1e+21}, "seebeck_coefficient_at_that_power_factor_microvolt_per_K": {"300 K": 168, "600 K": 212, "900 K": 244}, "gap_of_these_bands_eV": 4.87}, "structure": {"cell": {"a": 10.824, "b": 8.594, "c": 5.199, "beta": 115.1}, "sites": [["Th", "4e", 0, 0.1904, 0.25], ["Ti", "8f", 0.2308, 0.4182, 0.9409], ["O", "8f", 0.1369, 0.0413, 0.6524], ["O", "8f", 0.1406, 0.2577, 0.0317], ["O", "8f", 0.1395, 0.411, 0.5326]], "relaxed_in": "r²SCAN", "starting_structure": "a measured one from the Crystallography Open Database"}, "ground_state": {"method": "r²SCAN", "program": "dft", "energy_above_hull_meV_per_atom": 2, "magnetic_order": "none"}, "notes_on_the_results": {"notes": ["The bands are r²SCAN's, corrected by a fit to HSE06's own levels at 41 k-points. Near the edges the fit misses a point that is left out of it by about 5 meV, on average.", "The bands have a gap of 4.87 eV, against a gap of 3.64 eV in r²SCAN with spin–orbit coupling. HSE06 places f bands only roughly, so these results would be unreliable if the narrow f bands of Th lay near a band edge, which this calculation doesn't tell.", "Within 0.3 eV of their top, the valence bands have maxima at Γ (one valley), at a point near k = (0.15, 0.02, −0.01) (2 valleys, 0.08 eV lower), at the zone-boundary point k = (0.5, 0.5, −0.5) (2 valleys, 0.09 eV lower) and at Γ (one valley, 0.14 eV lower). Here k is in the reciprocal axes of the conventional cell. Valleys with a barrier of under 15 meV between them count as one.", "The highest power factor is sought among the dopings of 10¹⁷ to 10²¹ per cm³ that give the coefficient the carriers' own sign, and leave the Fermi level within 0.5 eV of the gap. At 600 and 900 K it is still rising at one of those limits."]}, "run_times": {"this_property": ["r²SCAN+SOC single point with band energies, 6 runs (18 atoms, 45 k-points): from 14 s (bands at 11 k-points) to 41 s (bands at 89 k-points) on 16 vCPUs (AMD EPYC), summing to 2.6 min.", "Gaussian-process model of a hybrid's correction to the bands, 3 runs: 3 to 4 s each on 4 vCPUs (Intel Xeon), summing to 10 s.", "HSE06+SOC single point with band energies, 3 runs (18 atoms, 24 k-points, light settings): from 2.2 min (bands at 9 k-points) to 2.6 min (bands at 12 k-points) on 16 vCPUs (AMD EPYC), summing to 7.2 min.", "BoltzTraP2, band interpolation and Boltzmann transport (18 atoms, 25 bands, 240 irreducible k-points): 11 s on 4 vCPUs (Intel Xeon).", "BoltzTraP2, band interpolation and search for valleys (18 atoms, 25 bands, 240 irreducible k-points): 5 s on 4 vCPUs (Intel Xeon).", "Together these used 2.6 vCPU-hours."]}}